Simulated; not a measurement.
{"formula": "SrAgSb", "space_group": "P6_3/mmc", "property": "electric field gradients and quadrupole couplings", "method": {"name": "r²SCAN+rVV10", "program": "dft", "known_error": "In our tests on 74 crystals, 83 quadrupole couplings of various elements lay typically 10% from the measured ones, and within 25% four times in five, though small ones can be far off."}, "notes": ["The gradients are for atoms at rest. Vzz is the tensor's principal value of largest size. A coupling is the size of eQVzz/h, for the isotope's tabulated quadrupole moment Q (Stone, IAEA, INDC(NDS)-0833, 2021).", "Spin–orbit coupling is left out, which can move the gradients at and beside Sb. In our tests it moved some heavy elements' by next to nothing, and Bi's in Bi₂Se₃ by over half.", "The remaining notes are on the crystal's structure and ground state.", "With spin–orbit coupling a gap in r²SCAN+rVV10 is usually too narrow, so it needn't be nearer the real one than the gap without."], "caution": "The crystal's structure or ground state is in some doubt; see the notes after the results.", "values": {"sites": {"Sr": {"Vzz_1e21_V_per_m2": 0.21, "asymmetry": 0.0, "isotope": "87Sr", "quadrupole_coupling_size_MHz": 1.54, "highest_NQR_line_MHz": 0.257}, "Ag": {"Vzz_1e21_V_per_m2": 16.1, "asymmetry": 0.0}, "Sb": {"Vzz_1e21_V_per_m2": -12.6, "asymmetry": 0.0, "Vzz_axis": "along c", "isotope": "121Sb", "quadrupole_coupling_size_MHz": 165, "highest_NQR_line_MHz": 49.6}}}, "structure": {"cell": {"a": 4.762, "c": 8.557}, "sites": [["Sr", "2a", 0, 0, 0], ["Ag", "2c", "1/3", "2/3", 0.25], ["Sb", "2d", "1/3", "2/3", 0.75]], "relaxed_in": "r²SCAN+rVV10", "starting_structure": "a calculated one from the Open Quantum Materials Database"}, "ground_state": {"method": "r²SCAN+rVV10", "program": "dft", "energy_above_hull_meV_per_atom": 0, "magnetic_order": "none"}, "notes_on_the_results": {"notes": ["By Löwdin's projections, Sb's p orbital along the axis of Vzz holds 1.46 electrons, and the two across it 1.32 each on average. These counts move charge from anions to cations, so they compare only between sites with like neighbours, and to about 0.03 electron. In our tests an imbalance of under 0.2 electron followed the gradient poorly.", "The remaining notes are on the crystal's structure and ground state.", "The crystal's relaxation began in space group Pnma with 12 atoms in the primitive cell, and ended within 0.03 Å of the higher symmetry of space group P6_3/mmc.", "Learned potentials relaxed some other structures of this formula and put them higher, and DFT didn't calculate them, so one may still be lower.", "In r²SCAN+rVV10, a gap as narrow as this crystal's is often half the real one, or less."]}, "run_times": {"this_property": ["r²SCAN+rVV10 single point with electric field gradients (6 atoms, 320 k-points): 10 s on 4 vCPUs (AMD EPYC).", "r²SCAN+rVV10 single point (6 atoms, 320 k-points): 9 s on 4 vCPUs (AMD EPYC).", "Together these used 76 vCPU-seconds."]}}